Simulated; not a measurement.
{"formula": "ScHfPtCu", "space_group": "F-43m", "property": "orbital make-up of the electronic states", "method": {"name": "r²SCAN, with Löwdin's projections of the states", "program": "our DFT code", "known_error": "In our tests on 61 crystals, our DFT code and VASP agreed within 0.05 eV on a centre and 1 point on a share nine times in ten, but another choice of orbitals often changes a share by 10 to 60% of itself, and typically moves a centre by 0.1 eV, or by 0.3 for an early metal's d and 0.7 for a metal's p."}, "notes": ["Our DFT code projects the states on free atoms' orbitals, made orthogonal by Löwdin's method, and our own script averages over energy, so counts and shares are approximate.", "A shell's centre is the mean energy of the middle 80% of its filled states, over all its element's atoms, and its marks are the means around their 10% and 90% points. Its count includes its share of the bonds, so a formally empty shell has one too.", "Energies are from the Fermi level, and states are counted down to −12 eV, or −17 for Sc 3d and Hf 5d. A shell may have gaps between its marks, so its centre is a mean and needn't be a level. Weight in a distant band can pull a mark far out, and the centre too.", "Densities of states are of both spins, and are converged to about 5%, except beside narrow peaks and in dips. Those at the Fermi level are averaged over about 0.1 eV, so beside a steep edge they take in its tail.", "The rest of the states lies in shells that aren't named, such as most elements' outer s, or in no orbital, as between the atoms. Most metals' empty p shells aren't projected on, so their neighbours' counts and shares take in part of that weight.", "The d shell of Sc is wide enough to take in part of the neighbours' states, so its weight in the filled states and at the Fermi level can be too high.", "These states are calculated without spin–orbit coupling, which would split Hf 5d and Pt 5d."], "values": {"filled_shells": {"Sc 3d": {"electrons_per_atom": 1.8, "centre_eV": -2.68, "lower_mark_eV": -5.2, "upper_mark_eV": -0.3}, "Hf 5d": {"electrons_per_atom": 3.1, "centre_eV": -2.8, "lower_mark_eV": -5.2, "upper_mark_eV": -0.3}, "Pt 5d": {"electrons_per_atom": 8.9, "centre_eV": -4.28, "lower_mark_eV": -5.1, "upper_mark_eV": -2.7}, "Cu 3d": {"electrons_per_atom": 9.7, "centre_eV": -3.37, "lower_mark_eV": -4.3, "upper_mark_eV": -2.6}}, "states_at_the_fermi_level_per_eV_per_atom": 0.65, "mean_states_per_eV_per_atom_in_ranges_from_the_fermi_level": {"−1.5 to 0 eV": 0.57, "−0.3 to 0 eV": 0.62, "0 to 0.3 eV": 0.63, "0 to 1.5 eV": 1.02}, "shares_at_the_fermi_level_percent": {"Hf 5d": 40, "Sc 3d": 26, "Pt 5d": 8, "Cu 3d": 5, "the rest": 21}, "states_at_the_fermi_level_per_eV_per_atom_of_its_element": {"Sc 3d": 0.68, "Hf 5d": 1.03, "Pt 5d": 0.21, "Cu 3d": 0.13}}, "structure": {"cell": {"a": 6.534}, "sites": [["Sc", "4a", 0, 0, 0], ["Hf", "4b", 0.5, 0.5, 0.5], ["Pt", "4c", 0.25, 0.25, 0.25], ["Cu", "4d", 0.75, 0.75, 0.75]], "relaxed_in": "r²SCAN", "starting_structure": "a calculated one from the Open Quantum Materials Database"}, "ground_state": {"method": "r²SCAN", "program": "our DFT code", "energy_above_hull_meV_per_atom": 69, "magnetic_order": "none"}, "notes_on_the_results": {"notes": ["Within 1.5 eV of the Fermi level the density of states, per eV and atom and averaged over about 0.1 eV, is highest (1.52) at +1.30 eV. Within 1.5 eV of the Fermi level it is lowest (0.46) at the lower end of that range."]}, "run_times": {"this_property": ["Our DFT code, r²SCAN single point with density of states (4 atoms, 10×10×10 k-mesh, 17×17×17 k-mesh for the density of states): 26 s on 4 vCPUs (AMD EPYC)."]}}